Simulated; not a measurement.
{"formula": "AgSO4", "space_group": "C2/c", "property": "refractive index and optical absorption", "method": {"name": "r²SCAN by independent particles, moved to HSE06's gap, without excitons, local fields, phonons or spin–orbit coupling", "program": "dft", "known_error": "We have no test on magnets, and in our tests on 54 other crystals with direct gaps over 1.2 eV, it missed the refractive index measured below the gap by 3% on average."}, "notes": ["The onsets share the error of HSE06's gap. We have no test on such magnets, and in our tests on 44 magnetic insulators of 3d metals HSE06 missed the measured gap by 0.7 eV on average.", "Coordinates of k are in the reciprocal axes of the conventional cell.", "The remaining notes are on the crystal's structure and ground state.", "r²SCAN can choose the wrong magnetic order, or give one to a crystal that really has none."], "caution": "Some of these results are doubtful; see the notes after them.", "values": {"refractive_index_at_long_wavelengths": 2.41, "electronic_permittivity": 6.07, "refractive_index_at_589_nm": 4.86, "refractive_index_at_589_nm_by_polarisation": {"along b": 2.6, "perpendicular to the ab plane": 2.88, "along a": 9.1}, "birefringence_at_long_wavelengths": 1.118, "birefringence_at_589_nm": 6.498, "abbe_number": null, "onset_of_direct_absorption_at_1_per_μm_eV": 1.96, "onset_above_band_gap_eV": 0.07, "onset_of_direct_absorption_at_10_per_μm_eV": 2.02, "direct_absorption_at_589_nm_per_μm": 40, "efficiency_of_an_ideal_solar_cell_0.5_μm_thick_by_direct_absorption_percent": 22.5}, "structure": {"cell": {"a": 13.017, "b": 13.772, "c": 9.507, "beta": 132.32}, "sites": [["Ag", "4a", 0, 0, 0], ["Ag", "4b", 0, 0.5, 0], ["Ag", "4c", 0.25, 0.25, 0], ["Ag", "4d", 0.25, 0.25, 0.5], ["S", "8f", 0.0285, 0.2356, 0.0556], ["S", "8f", 0.2294, 0.4764, 0.96], ["O", "8f", 0.0589, 0.2621, 0.9362], ["O", "8f", 0.0839, 0.1378, 0.1418], ["O", "8f", 0.0946, 0.3052, 0.2153], ["O", "8f", 0.1243, 0.2415, 0.5734], ["O", "8f", 0.133, 0.4282, 0.7718], ["O", "8f", 0.155, 0.4589, 0.4906], ["O", "8f", 0.1696, 0.0402, 0.5195], ["O", "8f", 0.1962, 0.1019, 0.894]], "relaxed_in": "r²SCAN", "starting_structure": "a calculated one from the Materials Cloud three-dimensional crystals database, as copied in the data set Massive Atomic Diversity"}, "ground_state": {"method": "r²SCAN", "program": "dft", "energy_above_hull_meV_per_atom": 0, "magnetic_order": "ferrimagnetic", "kind_of_order_is_decided_in_this_method": false}, "notes_on_the_results": {"notes": ["Every transition is moved up by 1.34 eV, which makes the least direct gap 1.96 eV, as in HSE06. The band gap in HSE06 is 1.90 eV, and without a phonon or the flip of a spin nothing is absorbed between the two.", "The transition across r²SCAN's least direct gap, at the zone-boundary point k = (0.5, 0.5, 0), is weak: its Kane energy 2|p|²/m is 0.06 eV, as a mean over polarisations. The first transition at that point whose mean Kane energy is 1 eV or more lies 0.18 eV higher. But absorption is strong just above that gap, so the transition across the least direct gap doesn't describe the edge.", "The polarisations' onsets lie close together: their spread, from where one reaches 1 per μm to where all do, is 0.02 eV.", "Up to 9 eV, the mean ε₂, smoothed, has peaks of 23 at 2.2 eV, 5.3 at 3.3 eV and 1.1 at 4.6 eV.", "Light of 589 nm lies above the direct gap, so the index there is the real part of a complex one, which we haven't tested and which can change fast with the wavelength. The mean index doesn't rise from 656 nm to 486, where it is 3.49 and 1.42, so it has no Abbe number.", "The mean indices, the absorption, its onsets and the efficiency are from n and k averaged over the three principal polarisations, whose permittivities are the eigenvalues of the complex tensor. The electronic permittivity is the mean of those eigenvalues in the static limit, and so needn't be the mean index squared. At 589 nm the three polarisations have indices of 2.60, 2.89 and 9.10, and coefficients 4πk/λ of 23, 20 and 78 per μm. Where the polarisations differ much, a real film or powder can be far from their mean, depending on its grains' size and orientation.", "Sunlight (AM1.5G) offers 17.0 mA/cm² above the band gap of 1.90 eV, of which a film 500 nm thick on a mirror, with no reflection at its front, absorbs 15.3 by direct transitions. With only the radiative loss of a perfect absorber with that gap, a film's efficiency would be 22.5%. That is as uncertain as the absorption near the edge.", "The shift exceeds the gap that it corrects, so the strength of the absorption near the edge is uncertain. Where that absorption is strong, the index is uncertain too, even at long wavelengths. In a magnet one shift for all transitions is crude, and those within an ion's own shell, which colour many such crystals, are missing. Local fields, which are strong in a molecule or a molecular ion, would lower the index most along its bonds, and can halve the birefringence.", "The remaining notes are on the crystal's structure and ground state.", "Its opposed Ag moments are equal, as in an antiferromagnet, and it counts as ferrimagnetic only because no symmetry relates their sites.", "Without a U, the gap in r²SCAN of a compound with moments on an open d shell can be several times too narrow."]}, "run_times": {"this_property": ["HSE06 single point with band energies (48 atoms, 16 k-points, bands at 6 k-points, spin-polarised): 2.2 min on 32 vCPUs (AMD EPYC).", "r²SCAN single point with independent-particle optics, 2 runs (48 atoms, 4×4×4 k-mesh, spin-polarised): 2.0 min (1 k-point for the optics, 61 empty bands) and 55 min (137 empty bands) on 16 vCPUs (AMD EPYC).", "Together these used 16 vCPU-hours."]}}